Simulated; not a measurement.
{"formula": "Cs(NH3)NH2", "space_group": "Pnma", "property": "band gap under pressure", "method": {"name": "r²SCAN, from cells of slightly less and more volume with the shape and atoms relaxed, at 0 K", "program": "dft", "known_error": "In our tests of r²SCAN on nine mostly stiff crystals without moments, the gap's dE/d ln V was on average 1.0 eV from the measured one and its dE/dP 7 meV per GPa, though a soft crystal's error per GPa can be many times that."}, "notes": ["The remaining notes are on the crystal's structure and ground state.", "The gap in r²SCAN is typically 20 to 30% too narrow, by our tests."], "caution": "Some of these results are doubtful; see the notes after them.", "values": {"gap_slope_with_pressure_meV_per_GPa": 272, "gap_slope_with_log_volume_eV": -3.76, "least_direct_gap_slope_with_log_volume_eV": -3.78, "hydrostatic_bulk_modulus_GPa": 13.8}, "structure": {"cell": {"a": 7.015, "b": 5.636, "c": 9.813}, "sites": [["Cs", "4c", 0.2047, 0.25, 0.0541], ["N", "4c", 0.1217, 0.25, 0.3695], ["N", "4c", 0.387, 0.25, 0.7231], ["H", "4c", 0.1164, 0.25, 0.4738], ["H", "4c", 0.2426, 0.25, 0.7121], ["H", "4c", 0.2658, 0.25, 0.3522], ["H", "8d", 0.0882, 0.6009, 0.282]], "relaxed_in": "r²SCAN", "starting_structure": "a calculated one from the Materials Project"}, "ground_state": {"method": "r²SCAN", "program": "dft", "energy_above_hull_meV_per_atom": 15, "band_gap_eV": 2.81, "magnetic_order": "none"}, "notes_on_the_results": {"notes": ["With 2% less and more volume (steps of 0.02 in ln V), and the shape and atoms relaxed, the pressure changes by +0.29 and −0.26 GPa, which is a bulk modulus of 13.8 GPa. Each 1% of volume changes a by 0.55%, b by 0.26% and c by 0.19%.", "The r²SCAN gap changes by +77 meV when squeezed and by −74 meV when stretched, so dE/d ln V is −3.76 eV and dE/dP is 271.8 meV per GPa.", "The gap stays direct, so the least direct gap has nearly the same slope.", "In this method a strain lowers the structure's energy, so it is mechanically unstable, and these results are for it with its symmetry kept.", "The remaining notes are on the crystal's structure and ground state.", "The crystal lies 15 meV per atom above another structure of this formula, one from the Materials Project in space group Pnma too but with its atoms arranged differently."]}, "run_times": {"this_property": ["r²SCAN relaxation in a fixed cell, 8 runs (32 atoms, 108 k-points): from 6 s (2 steps) to 19 s (6 steps) on 16 vCPUs, summing to 96 s.", "r²SCAN single point with band energies, 3 runs (32 atoms, 24 k-points, bands at 28 k-points): 4 to 6 s each on 16 vCPUs (AMD EPYC), summing to 16 s.", "Together these used 30 vCPU-minutes."]}}